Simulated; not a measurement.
{"formula": "YH3", "space_group": "P6_3cm", "property": "infrared spectrum", "method": {"name": "r²SCAN, from the harmonic vibrations at Γ and the Born charges", "program": "dft", "known_error": "In our tests of r²SCAN on 200 measured infrared and Raman lines of 41 crystals, half of the frequencies were within 1.6% and nine in ten within 7%, soft ones worst, but no intensity was compared with a measurement."}, "notes": ["By symmetry, the optical modes are 12E2, seen in Raman spectra alone; 7A1 + 11E1, seen in both Raman and infrared spectra; and 4A2 + 4B1 + 8B2, seen in neither.", "Only a few kinds of bond are examined in naming a mode's motion, so it may also stretch others.", "The lines are at their harmonic, transverse frequencies, and a negative one is imaginary. Stability away from Γ wasn't calculated. Intensities are areas, averaged over directions and for a mole of the formula as it's written. A relative one has the largest as 100, and is null where symmetry forbids the line. Brackets give the direction of the field that is absorbed. Only the main shares of the kinetic energy are given."], "caution": "Some of these results are doubtful; see the notes after them.", "values": {"infrared_active_lines": 18, "strongest_line_cm-1": null}, "structure": {"cell": {"a": 6.331, "c": 6.607}, "sites": [["Y", "6c", 0.3292, 0, 0], ["H", "2a", 0, 0, 0.0651], ["H", "4b", "1/3", "2/3", 0.4545], ["H", "6c", 0.3001, 0, 0.3403], ["H", "6c", 0.3571, 0, 0.6586]], "relaxed_in": "r²SCAN", "starting_structure": "a calculated one from the Materials Project"}, "ground_state": {"method": "r²SCAN", "program": "dft", "energy_above_hull_meV_per_atom": 0, "magnetic_order": "none"}, "notes_on_the_results": {"notes": ["In r²SCAN the least direct gap is only 0.14 eV, under our limit of 0.3 eV, below which the response to a field may not be converged. So the spectrum's numbers are only as calculated, and the instability is unsure too. None but the number of lines counts as a value.", "The Born charges, as means over directions and each element's atoms, are 3.33 for Y and −1.11 for H. A line's dipole needn't follow from the mean Born charges, since their principal values run from −1.32 to −0.50 for H.", "An imaginary frequency means that in r²SCAN the crystal would distort along that vibration. Moving the atoms along the vibration at 263i cm⁻¹ would lower the space group to P6_3.", "The highest longitudinal wave lies at 1399 cm⁻¹.", "The remaining notes are on the crystal's structure and ground state.", "In r²SCAN, a gap as narrow as this crystal's is often half the real one, or less."]}, "run_times": {"this_property": ["r²SCAN DFPT Γ-point phonons, permittivity and Born charges with their ground state (24 atoms, 6×6×6 k-mesh, further k-points of its own for the field's response): 1.7 min on 16 vCPUs (AMD EPYC)."]}}